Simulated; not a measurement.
{"series": "surface segregation, as the face changes (dopant: P; crystal: Si; cover: Cl)", "what_changes": "the face", "about": "These values are gathered from the members' own records, and the series may have further members that aren't given here. A pair of members is compared in the methods that have both. The methods disagree on it if two put it in opposite orders, each by more than any stated margin, and it's otherwise too close to tell if one is within that margin. Signs are counted likewise. A percentage is null where the mean size is within the margin. Agreement between methods doesn't show that they're right.", "quantities": [{"quantity": "the segregation energy from a deep layer to the lowest site in the outermost layer of the atoms that it replaces, with any cover left in place, in eV", "methods_and_checks": ["Plane-wave PAW DFT on slabs in the DFT code, with no zero-point terms. The structures were relaxed with r²SCAN+rVV10, and any other method is a single point on those. This sort of step missed our check against measurements. Against 6 measured segregation enthalpies on Si(001) and Ge(001), r²SCAN+rVV10 was off by 0.29 eV on average (53% of their mean size), and too low in 4. On the same structures the error was 0.30 eV (53%) in HSE06-D3(BJ), 0.26 eV (47%) in rev-vdW-DF2, 0.28 eV (51%) in RPBE. Of 9 differences over 0.3 eV between those cases, r²SCAN+rVV10 had the right sign in 8, and was off by 0.39 eV (72%) on average. The references are all one laboratory's, from growth that may not have reached equilibrium, and no compound was checked. RPBE has no dispersion term, so can put a state that dispersion binds, as it does a large adsorbed molecule, far too high. The methods' agreement is therefore also counted without it. "], "members": [{"member": "(001)-2×1", "note": "The program warned of one of its states in HSE06-D3(BJ).", "r²SCAN+rVV10": 0.79, "HSE06-D3(BJ)": 0.67, "rev-vdW-DF2": 0.8, "RPBE": 0.85}, {"member": "(110)", "note": "The program warned of one of its states in HSE06-D3(BJ).", "r²SCAN+rVV10": 0.31, "HSE06-D3(BJ)": 0.42, "rev-vdW-DF2": 0.27, "RPBE": 0.21}], "agreement": {"margin": 0.03, "all methods but RPBE": {"on_each_member's_sign": {"agree": 2, "disagree": 0}, "on_each_pair's_order": {"agree": 1, "disagree": 0}}, "all methods": {"on_each_member's_sign": {"agree": 2, "disagree": 0}, "on_each_pair's_order": {"agree": 1, "disagree": 0}}, "HSE06-D3(BJ) against r²SCAN+rVV10": {"on_each_member's_sign": {"agree": 2, "disagree": 0}, "on_each_pair's_order": {"agree": 1, "disagree": 0}, "mean_difference": -0.005, "mean_absolute_difference_as_percent_of_the_mean_size": 20.9, "mean_absolute_difference_in_changes_between_members_as_percent_of_their_mean_size": 47.9}, "rev-vdW-DF2 against r²SCAN+rVV10": {"on_each_member's_sign": {"agree": 2, "disagree": 0}, "on_each_pair's_order": {"agree": 1, "disagree": 0}, "mean_difference": -0.015, "mean_absolute_difference_as_percent_of_the_mean_size": 4.5, "mean_absolute_difference_in_changes_between_members_as_percent_of_their_mean_size": 10.4}, "RPBE against r²SCAN+rVV10": {"on_each_member's_sign": {"agree": 2, "disagree": 0}, "on_each_pair's_order": {"agree": 1, "disagree": 0}, "mean_difference": -0.02, "mean_absolute_difference_as_percent_of_the_mean_size": 14.5, "mean_absolute_difference_in_changes_between_members_as_percent_of_their_mean_size": 33.3}}}, {"quantity": "the segregation energy from a deep layer to the lowest site in the second outermost layer of the atoms that it replaces, with any cover left in place, in eV", "methods_and_checks": ["Plane-wave PAW DFT on slabs in the DFT code, with no zero-point terms. The structures were relaxed with r²SCAN+rVV10, and any other method is a single point on those. This sort of step missed our check against measurements. Against 6 measured segregation enthalpies on Si(001) and Ge(001), r²SCAN+rVV10 was off by 0.29 eV on average (53% of their mean size), and too low in 4. On the same structures the error was 0.30 eV (53%) in HSE06-D3(BJ), 0.26 eV (47%) in rev-vdW-DF2, 0.28 eV (51%) in RPBE. Of 9 differences over 0.3 eV between those cases, r²SCAN+rVV10 had the right sign in 8, and was off by 0.39 eV (72%) on average. The references are all one laboratory's, from growth that may not have reached equilibrium, and no compound was checked. RPBE has no dispersion term, so can put a state that dispersion binds, as it does a large adsorbed molecule, far too high. The methods' agreement is therefore also counted without it. "], "members": [{"member": "(001)-2×1", "note": "The program warned of one of its states in HSE06-D3(BJ).", "r²SCAN+rVV10": -0.11, "HSE06-D3(BJ)": -0.18, "rev-vdW-DF2": -0.06, "RPBE": -0.01}, {"member": "(110)", "note": "The program warned of one of its states in HSE06-D3(BJ).", "r²SCAN+rVV10": -0.1, "HSE06-D3(BJ)": -0.05, "rev-vdW-DF2": -0.1, "RPBE": -0.04}], "agreement": {"margin": 0.03, "all methods but RPBE": {"on_each_member's_sign": {"agree": 2, "disagree": 0}, "on_each_pair's_order": {"agree": 0, "disagree": 1}}, "all methods": {"on_each_member's_sign": {"agree": 1, "disagree": 0, "too_close_to_tell": 1}, "on_each_pair's_order": {"agree": 0, "disagree": 1}}, "HSE06-D3(BJ) against r²SCAN+rVV10": {"on_each_member's_sign": {"agree": 2, "disagree": 0}, "on_each_pair's_order": {"agree": 0, "disagree": 0, "too_close_to_tell": 1}, "mean_difference": -0.01, "mean_absolute_difference_as_percent_of_the_mean_size": 57.1, "mean_absolute_difference_in_changes_between_members_as_percent_of_their_mean_size": null}, "rev-vdW-DF2 against r²SCAN+rVV10": {"on_each_member's_sign": {"agree": 2, "disagree": 0}, "on_each_pair's_order": {"agree": 0, "disagree": 0, "too_close_to_tell": 1}, "mean_difference": 0.025, "mean_absolute_difference_as_percent_of_the_mean_size": 23.8, "mean_absolute_difference_in_changes_between_members_as_percent_of_their_mean_size": null}, "RPBE against r²SCAN+rVV10": {"on_each_member's_sign": {"agree": 1, "disagree": 0, "too_close_to_tell": 1}, "on_each_pair's_order": {"agree": 0, "disagree": 0, "too_close_to_tell": 1}, "mean_difference": 0.08, "mean_absolute_difference_as_percent_of_the_mean_size": 76.2, "mean_absolute_difference_in_changes_between_members_as_percent_of_their_mean_size": null}}}, {"quantity": "the segregation energy from a deep layer to a bare top site, whose covering atom goes to the gas as half a molecule, in eV", "methods_and_checks": ["Plane-wave PAW DFT on slabs in the DFT code, with no zero-point terms. The structures were relaxed with r²SCAN+rVV10, and any other method is a single point on those. This sort of step missed our check against measurements. Against 6 measured segregation enthalpies on Si(001) and Ge(001), r²SCAN+rVV10 was off by 0.29 eV on average (53% of their mean size), and too low in 4. On the same structures the error was 0.30 eV (53%) in HSE06-D3(BJ), 0.26 eV (47%) in rev-vdW-DF2, 0.28 eV (51%) in RPBE. Of 9 differences over 0.3 eV between those cases, r²SCAN+rVV10 had the right sign in 8, and was off by 0.39 eV (72%) on average. The references are all one laboratory's, from growth that may not have reached equilibrium, and no compound was checked. RPBE has no dispersion term, so can put a state that dispersion binds, as it does a large adsorbed molecule, far too high. The methods' agreement is therefore also counted without it. "], "members": [{"member": "(001)-2×1", "note": "The program warned of one of its states in HSE06-D3(BJ).", "r²SCAN+rVV10": 1.07, "HSE06-D3(BJ)": 0.97, "rev-vdW-DF2": 1.01, "RPBE": 0.64}, {"member": "(110)", "note": "The program warned of one of its states in HSE06-D3(BJ).", "r²SCAN+rVV10": 0.25, "HSE06-D3(BJ)": 0.21, "rev-vdW-DF2": 0.14, "RPBE": -0.46}], "agreement": {"margin": 0.03, "all methods but RPBE": {"on_each_member's_sign": {"agree": 2, "disagree": 0}, "on_each_pair's_order": {"agree": 1, "disagree": 0}}, "all methods": {"on_each_member's_sign": {"agree": 1, "disagree": 1}, "on_each_pair's_order": {"agree": 1, "disagree": 0}}, "HSE06-D3(BJ) against r²SCAN+rVV10": {"on_each_member's_sign": {"agree": 2, "disagree": 0}, "on_each_pair's_order": {"agree": 1, "disagree": 0}, "mean_difference": -0.07, "mean_absolute_difference_as_percent_of_the_mean_size": 10.6, "mean_absolute_difference_in_changes_between_members_as_percent_of_their_mean_size": 7.3}, "rev-vdW-DF2 against r²SCAN+rVV10": {"on_each_member's_sign": {"agree": 2, "disagree": 0}, "on_each_pair's_order": {"agree": 1, "disagree": 0}, "mean_difference": -0.085, "mean_absolute_difference_as_percent_of_the_mean_size": 12.9, "mean_absolute_difference_in_changes_between_members_as_percent_of_their_mean_size": 6.1}, "RPBE against r²SCAN+rVV10": {"on_each_member's_sign": {"agree": 1, "disagree": 1}, "on_each_pair's_order": {"agree": 1, "disagree": 0}, "mean_difference": -0.57, "mean_absolute_difference_as_percent_of_the_mean_size": 86.4, "mean_absolute_difference_in_changes_between_members_as_percent_of_their_mean_size": 34.1}}}]}